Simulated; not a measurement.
{"material": "amorphous SiO₂/largely crystalline HfO₂ with an oxide layer of 75% Sc and 25% Gd", "family": "dipole layers between amorphous silica and largely crystalline hafnia", "design": {"dopant": "Sc", "codopant": "Gd", "share": 25}, "added_cations_1e14_per_cm2": {"Gd": 1.81, "Sc": 5.44}, "method": "Learned potentials made this structure. NEP89 quenched the two films, and PET-MAD relaxed them, and then, with every mass set to 25 u, melted the middle of the stack at 5000 K, held it at 3200 K for 4.5 ps, cooled it to 1400 K in 9 ps and then to 100 K, and relaxed it. r²SCAN in VASP at 420 eV (PAW, Γ point, dipole correction) then relaxed it for up to 12 steps, towards 0.12 eV/Å. Atoms tagged 0 stayed where the potentials put them, and those tagged 2 moved as one body. A threshold shift is the vacuum step of a blank, which is the same stack with a layer of HfO₂, less this stack's. The learned potential is poor for open 4f shells, so it melted Y in place of Gd, and only the DFT relaxation tells the two apart. There Gd is trivalent, with its 4f electrons held in the core, so their levels are left out of the gap. Our DFT code has no PAW file of Eu, Gd or Yb with 4f in the core, so VASP calculated these cells. The undoped ones are our DFT code's.", "check_against_measurements": "This method missed its check: for six elements, differences between mean shifts were 0.32 V off, where 0.25 was allowed and predicting no change gives 0.44. That supports a large change's direction, and not its size. The other quantities are unchecked. Measured with Gd alone, in other stacks: about −0.35 V from a cap of unknown dose, though +0.11 V without the gate's silicon overlayer (Caraveo-Frescas et al., Applied Physics Letters, 2012). Measured with Sc alone, in other stacks: −0.05 V for a whole film of its oxide, with fixed charge taken out (Adachi et al., ECS Transactions 11(4), 157, 2007).", "limits": "There is no silicon channel, gate metal or fixed charge, and the layer was put at the interface by hand. The potentials have no explicit long-range electrostatics. PET-MAD's energies favour large dipoles more than r²SCAN's do, so it probably exaggerates differences between layers. The slab's free faces can set its gap. The melt's height is fixed by an assumed volume for each oxide, which the added thickness mostly repeats.", "note": "This is one small glass. Its step scatters from glass to glass by 0.6 to 1.2 V, depending on the layer, so only the mean of many is a prediction. A state's shares are of its weight inside VASP's PAW spheres, and another division would give other shares.", "zero_of_the_shifts": "The blank only adds HfO₂ to HfO₂, which should shift nothing, yet its vacuum step lies 0.26 ± 0.05 V from that of the stack with no layer, for an unknown cause. So the zero of these shifts is unsure by about that much, and those from the blank were mostly more negative than the measured ones.", "threshold_shift_of_all_cells_V": {"mean": -0.302, "standard_error": 0.073, "cells": 128, "mean_from_the_stack_with_no_layer": -0.037}, "r2SCAN": {"vacuum_step_hafnia_less_silica_eV": -2.245, "slab_gap_eV": 3.764, "highest_filled_state_shares": {"O": 0.96, "Si": 0.0, "Hf": 0.0, "Sc": 0.03, "Gd": 0.0}, "lowest_empty_state_shares": {"O": 0.14, "Si": 0.0, "Hf": 0.86, "Sc": 0.0, "Gd": 0.0}, "threshold_shift_V": 0.827, "largest_force_left_eV_per_angstrom": 0.083, "dopants": {"Gd": {"effective_coordination_number": 5.51, "oxygen_bond_angstrom": 2.258, "share_of_its_oxygens_on_Si": 0.25, "share_of_its_oxygens_on_Hf": 0.75}, "Sc": {"effective_coordination_number": 4.71, "oxygen_bond_angstrom": 2.064, "share_of_its_oxygens_on_Si": 0.56, "share_of_its_oxygens_on_Hf": 0.52}}, "Si_O_Si_bridges": 41, "oxygens_on_one_Si": 14, "O_O_bonds": 0}, "structure_from_the_learned_potentials": {"cell_angstrom": [10.5, 10.5, 29.0], "elements": "O O O O O O Si O O O O O Si Si O O Si O O Si O O Si Si O O O Si O Si Si O O O O O Si O O O Si O O Si Si Si O Si Si Si Si Si O O Si Si O O O O O Si O O Si O O O O O O O Hf O Hf Hf O Hf Hf Hf O Hf O O O O O O O Hf Hf O Hf Hf O O O O Hf O O O Hf O O O O Hf O O O O O Hf O O O Hf Hf Hf O Hf O O O Hf Hf O O O O O O O O O O Hf Hf O O O Hf O O O O Sc Sc Sc O O Sc O O O Gd Sc O Sc O O O Gd", "tags": "11011101000011110100001111110101011001101010001011111001111110011000000121112121222212212121211121221121211211122111211112222122112212222121112211111111111111111111", "positions_angstrom": [[8.127, 4.627, 10.354], [2.337, 9.732, 12.573], [5.738, 10.232, 6.381], [6.653, 7.401, 14.028], [9.845, 3.052, 13.997], [4.181, 0.498, 11.048], [6.43, 6.566, 7.61], [1.287, 7.044, 12.22], [1.25, 0.537, 7.494], [0.655, 1.933, 5.374], [3.642, 8.702, 6.819], [6.142, 5.999, 9.131], [5.819, 3.894, 14.389], [5.017, 6.607, 10.129], [10.05, 1.361, 9.191], [4.607, 3.163, 15.206], [0.728, 7.141, 8.01], [2.35, 1.984, 9.418], [9.621, 7.134, 5.464], [8.644, 1.46, 8.349], [10.139, 5.967, 7.768], [3.02, 0.403, 5.701], [4.527, 4.051, 11.621], [8.445, 2.429, 13.384], [5.833, 7.442, 11.277], [7.998, 2.568, 11.856], [9.382, 6.776, 11.175], [1.225, 6.494, 13.736], [0.461, 9.756, 5.269], [6.172, 8.201, 12.671], [0.999, 1.764, 8.531], [4.185, 5.444, 10.86], [2.16, 6.698, 7.358], [0.927, 7.352, 9.603], [5.712, 3.313, 10.756], [4.944, 6.432, 6.895], [1.363, 0.512, 5.878], [7.614, 2.356, 9.219], [8.673, 0.87, 13.554], [7.773, 0.113, 8.123], [3.235, 0.61, 9.659], [8.379, 9.39, 5.952], [3.968, 0.545, 13.959], [7.14, 9.61, 7.009], [4.124, 10.233, 6.759], [3.674, 7.267, 7.53], [0.873, 1.291, 11.915], [10.28, 2.947, 6.359], [0.272, 7.583, 11.066], [8.043, 9.947, 13.841], [1.195, 10.29, 11.485], [7.327, 3.233, 10.534], [1.938, 7.598, 14.771], [0.056, 8.493, 7.415], [9.87, 8.713, 5.962], [3.865, 10.315, 12.502], [0.034, 4.383, 11.583], [0.026, 9.173, 11.369], [3.203, 3.244, 11.973], [9.255, 9.077, 14.407], [8.897, 1.924, 16.52], [9.252, 5.818, 6.412], [8.962, 2.128, 6.897], [4.696, 8.942, 12.957], [9.13, 5.19, 11.507], [9.746, 4.379, 5.768], [3.961, 7.389, 9.125], [6.796, 8.162, 7.673], [7.65, 5.815, 6.817], [4.055, 0.388, 8.252], [0.745, 3.134, 7.674], [2.018, 10.101, 10.051], [5.16, 6.683, 22.201], [10.11, 4.934, 18.759], [6.633, 8.398, 16.063], [10.478, 3.205, 15.973], [5.159, 2.799, 23.674], [6.849, 8.489, 19.528], [3.409, 4.095, 23.304], [1.659, 0.496, 18.011], [1.66, 2.799, 23.677], [6.911, 9.346, 23.302], [10.41, 0.316, 21.916], [6.909, 2.845, 21.72], [7.14, 4.53, 18.307], [5.162, 8.051, 23.672], [5.159, 10.491, 23.726], [1.894, 2.675, 15.179], [3.408, 2.844, 21.72], [1.635, 5.714, 18.372], [3.41, 9.345, 23.302], [8.631, 9.631, 19.759], [6.907, 4.095, 23.304], [8.634, 6.015, 17.952], [1.804, 1.569, 19.979], [0.086, 7.267, 17.894], [3.41, 0.317, 21.913], [7.195, 9.576, 17.695], [8.658, 6.681, 22.202], [10.413, 8.095, 21.716], [2.296, 10.227, 16.187], [8.587, 1.896, 19.824], [10.41, 9.343, 23.303], [1.787, 9.438, 19.328], [3.411, 5.568, 21.915], [5.073, 9.399, 19.517], [5.033, 4.183, 19.719], [1.659, 6.681, 22.2], [6.901, 10.04, 15.007], [2.017, 4.226, 19.622], [7.107, 2.825, 14.347], [8.66, 8.05, 23.673], [8.659, 10.492, 23.731], [6.669, 2.901, 19.627], [3.348, 1.668, 17.745], [3.363, 6.967, 18.216], [10.41, 2.843, 21.722], [8.455, 0.569, 18.106], [10.367, 8.463, 19.536], [3.469, 2.808, 19.46], [1.171, 4.834, 16.563], [5.161, 1.432, 22.202], [3.411, 8.094, 21.718], [1.659, 5.241, 23.728], [5.159, 5.241, 23.729], [5.083, 5.717, 18.426], [1.659, 1.431, 22.204], [8.661, 2.8, 23.677], [8.435, 7.258, 16.291], [8.944, 4.607, 16.274], [8.656, 5.241, 23.73], [6.908, 5.567, 21.915], [1.528, 6.992, 20.095], [6.913, 8.096, 21.717], [1.659, 8.049, 23.671], [6.912, 0.319, 21.914], [1.66, 10.49, 23.73], [3.462, 8.312, 19.689], [10.408, 4.095, 23.306], [5.132, 1.7, 20.117], [5.156, 6.89, 20.111], [8.629, 7.05, 19.816], [8.662, 1.432, 22.205], [10.407, 5.567, 21.916], [10.258, 9.982, 17.765], [8.289, 5.101, 12.895], [0.571, 2.146, 17.665], [3.442, 1.515, 15.627], [1.26, 3.187, 12.517], [7.396, 3.26, 16.544], [10.25, 6.473, 14.41], [2.009, 5.084, 13.842], [2.867, 4.438, 15.557], [3.649, 4.608, 17.49], [7.292, 9.363, 12.488], [6.579, 7.092, 17.967], [0.087, 3.074, 19.596], [8.255, 5.972, 14.591], [6.772, 1.886, 17.915], [3.356, 8.997, 14.876], [6.447, 4.952, 15.448], [4.696, 8.295, 16.013], [5.299, 4.498, 13.02], [10.485, 8.294, 15.851]]}, "structure_after_r2SCAN": {"cell_angstrom": [10.5, 10.5, 29.0], "elements": "O O O O O O Si O O O O O Si Si O O Si O O Si O O Si Si O O O Si O Si Si O O O O O Si O O O Si O O Si Si Si O Si Si Si Si Si O O Si Si O O O O O Si O O Si O O O O O O O Hf O Hf Hf O Hf Hf Hf O Hf O O O O O O O Hf Hf O Hf Hf O O O O Hf O O O Hf O O O O Hf O O O O O Hf O O O Hf Hf Hf O Hf O O O Hf Hf O O O O O O O O O O Hf Hf O O O Hf O O O O Sc Sc Sc O O Sc O O O Gd Sc O Sc O O O Gd", "tags": "11011101000011110100001111110101011001101010001011111001111110011000000121112121222212212121211121221121211211122111211112222122112212222121112211111111111111111111", "positions_angstrom": [[8.101, 4.618, 10.212], [2.346, 9.669, 12.529], [5.738, 10.232, 6.381], [6.613, 7.312, 13.949], [9.743, 3.017, 13.873], [4.196, 0.464, 11.007], [6.43, 6.566, 7.61], [1.267, 7.018, 12.137], [1.25, 0.537, 7.494], [0.655, 1.933, 5.374], [3.642, 8.702, 6.819], [6.142, 5.999, 9.131], [5.705, 3.844, 14.291], [4.978, 6.559, 10.098], [10.045, 1.373, 9.198], [4.514, 3.048, 15.074], [0.728, 7.141, 8.01], [2.344, 1.972, 9.422], [9.621, 7.134, 5.464], [8.644, 1.46, 8.349], [10.139, 5.967, 7.768], [3.02, 0.403, 5.701], [4.453, 4.016, 11.53], [8.355, 2.404, 13.238], [5.804, 7.341, 11.254], [7.935, 2.546, 11.714], [9.347, 6.758, 11.101], [1.158, 6.391, 13.606], [0.461, 9.756, 5.269], [6.157, 8.132, 12.6], [0.999, 1.764, 8.531], [4.094, 5.404, 10.778], [2.16, 6.698, 7.358], [0.939, 7.356, 9.585], [5.663, 3.33, 10.669], [4.944, 6.432, 6.895], [1.363, 0.512, 5.878], [7.553, 2.358, 9.124], [8.558, 0.849, 13.421], [7.773, 0.113, 8.123], [3.23, 0.599, 9.642], [8.379, 9.39, 5.952], [3.979, 0.474, 13.897], [7.14, 9.61, 7.009], [4.124, 10.233, 6.759], [3.674, 7.267, 7.53], [0.853, 1.228, 11.91], [10.28, 2.947, 6.359], [0.235, 7.569, 11.011], [8.088, 9.869, 13.707], [1.184, 10.242, 11.454], [7.267, 3.249, 10.414], [1.931, 7.399, 14.686], [0.056, 8.493, 7.415], [9.87, 8.713, 5.962], [3.876, 10.265, 12.44], [-0.015, 4.353, 11.465], [0.001, 9.15, 11.33], [3.17, 3.15, 11.877], [9.389, 9.064, 14.151], [8.81, 1.834, 16.448], [9.252, 5.818, 6.412], [8.962, 2.128, 6.897], [4.699, 8.889, 12.884], [9.092, 5.164, 11.378], [9.746, 4.379, 5.768], [3.961, 7.389, 9.125], [6.796, 8.162, 7.673], [7.65, 5.815, 6.817], [4.055, 0.388, 8.252], [0.745, 3.134, 7.674], [2.02, 10.081, 10.029], [4.993, 6.508, 21.98], [10.012, 4.823, 18.545], [6.548, 8.259, 15.933], [10.392, 3.106, 15.808], [4.992, 2.624, 23.453], [6.711, 8.306, 19.344], [3.243, 3.92, 23.083], [1.522, 0.342, 17.831], [1.493, 2.624, 23.456], [6.744, 9.171, 23.081], [10.243, 0.141, 21.695], [6.743, 2.67, 21.499], [7.078, 4.37, 18.187], [4.995, 7.876, 23.451], [4.993, 10.316, 23.505], [1.78, 2.582, 14.981], [3.241, 2.669, 21.498], [1.516, 5.578, 18.165], [3.243, 9.17, 23.081], [8.487, 9.452, 19.584], [6.741, 3.92, 23.083], [8.535, 5.893, 17.757], [1.633, 1.395, 19.794], [-0.045, 7.143, 17.742], [3.243, 0.142, 21.692], [7.024, 9.422, 17.573], [8.491, 6.506, 21.981], [10.246, 7.921, 21.495], [2.133, 10.086, 16.019], [8.401, 1.693, 19.65], [10.243, 9.168, 23.082], [1.656, 9.268, 19.13], [3.244, 5.393, 21.694], [4.942, 9.207, 19.36], [4.866, 3.99, 19.424], [1.492, 6.506, 21.979], [7.02, 9.886, 14.947], [1.896, 4.053, 19.352], [7.021, 2.813, 14.201], [8.493, 7.875, 23.452], [8.492, 10.317, 23.51], [6.504, 2.736, 19.421], [3.226, 1.503, 17.598], [3.228, 6.831, 18.016], [10.244, 2.668, 21.501], [8.279, 0.406, 17.942], [10.235, 8.323, 19.36], [3.31, 2.614, 19.307], [1.052, 4.731, 16.354], [4.994, 1.257, 21.981], [3.244, 7.919, 21.496], [1.493, 5.066, 23.506], [4.992, 5.066, 23.508], [4.955, 5.566, 18.189], [1.493, 1.256, 21.983], [8.494, 2.625, 23.456], [8.371, 7.194, 16.136], [8.834, 4.51, 16.104], [8.489, 5.066, 23.509], [6.742, 5.392, 21.694], [1.4, 6.824, 19.901], [6.746, 7.921, 21.496], [1.492, 7.874, 23.45], [6.745, 0.144, 21.693], [1.494, 10.316, 23.509], [3.322, 8.148, 19.488], [10.242, 3.92, 23.085], [4.978, 1.534, 19.928], [5.003, 6.693, 19.897], [8.481, 6.879, 19.639], [8.495, 1.258, 21.984], [10.241, 5.392, 21.695], [10.117, 9.889, 17.63], [8.213, 5.035, 12.745], [0.548, 2.027, 17.43], [3.317, 1.421, 15.502], [1.215, 3.149, 12.413], [7.288, 3.141, 16.402], [10.183, 6.397, 14.265], [1.889, 4.954, 13.636], [2.77, 4.352, 15.345], [3.528, 4.551, 17.219], [7.293, 9.265, 12.395], [6.47, 6.923, 17.765], [-0.094, 2.92, 19.354], [8.209, 5.868, 14.463], [6.615, 1.727, 17.724], [3.266, 8.888, 14.725], [6.3, 4.886, 15.39], [4.615, 8.233, 15.88], [5.175, 4.492, 12.95], [10.478, 8.247, 15.709]]}, "run_times": ["melt and quench of 2 cells with the learned potential PET-MAD, 64 runs (164 atoms): 2,049 to 6,253 s each on 4 vCPUs (AMD EPYC, Intel Xeon).", "r²SCAN relaxation in VASP, 128 runs (164 atoms): 1,185 to 4,456 s each on 16 vCPUs (AMD EPYC, Intel Xeon).", "HSE06 single point in VASP, 4 runs (164 atoms): 1,251 to 1,996 s each on 16 vCPUs (AMD EPYC, Intel Xeon)."]}